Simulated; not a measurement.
{"formula": "K3SbS4", "space_group": "Cmc2_1", "property": "the electronic and static permittivities, Born charges and optical vibrations at Γ", "method": {"name": "a repeat of the dielectric response, starting from the crystal as relaxed in r²SCAN+rVV10", "program": "VASP 6.6.1", "run_in": "r²SCAN+rVV10", "the_first_calculation_was_run_in": "r²SCAN+rVV10", "as_run": ["VASP calculated the response to a field from finite fields, and the vibrations at Γ from displacements in r²SCAN+rVV10, for the crystal as our DFT code relaxed it."], "by_quantity": ["birefringence: r²SCAN+rVV10, of the electrons alone, at long wavelengths; in size", "refractive index: r²SCAN+rVV10, of the electrons alone, at long wavelengths"], "the_first_calculation_in_general": "Perturbation theory gives the electronic permittivity and, except in most magnets, the Born charges. Where it can't take the ground state's functional, another stands in. Harmonic vibrations give the ions' part. Against measurements, r²SCAN's electronic permittivity was typically 5% off (HSE06's 2%), at worst 31% high or 66% low, and the top frequency 3%. Across 120 crystals, r²SCAN's static permittivity was typically 4% off below 20, and 21% above. Our DFT code gives the electrons' response and force constants. A repeat uses VASP. Our own scripts take slopes where runs give only forces or Berry phases, impose symmetry and sum rules, find the modes, and apply Gonze and Lee's formulas.", "caveats": ["VASP's response to a field is on a fixed k-mesh, and unlike our DFT code's has no test of its own error."]}, "notes": ["VASP calculated the response to a field from finite fields, and the vibrations at Γ from displacements in r²SCAN+rVV10, for the crystal as our DFT code relaxed it.", "VASP's response to a field is on a fixed k-mesh, and unlike our DFT code's has no test of its own error. We set its finite fields up to 2.5 times as strong as those from which VASP warns of tunnelling."], "structure": {"cell": {"a": 10.585, "b": 11.229, "c": 7.64}, "sites": [["K", "4a", 0, 0.2026, 0], ["K", "8b", 0.2235, 0.4698, 0.0091], ["Sb", "4a", 0, 0.2552, 0.5009], ["S", "4a", 0, 0.07, 0.356], ["S", "4a", 0, 0.4106, 0.294], ["S", "8b", 0.1808, 0.2707, 0.6776]], "relaxed_in": "r²SCAN+rVV10", "starting_structure": "a measured one from the Crystallography Open Database"}, "values": {"electronic_permittivity": 3.73, "static_permittivity": 6.9, "refractive_index": 1.932, "birefringence": 0.018, "lowest_optical_vibration_at_Γ_in_cm⁻¹": 21, "highest_vibration_at_Γ_without_the_longitudinal_shift_in_cm⁻¹": 377, "highest_vibration_at_Γ_with_the_longitudinal_shift_in_cm⁻¹": 388}, "notes_on_the_results": {"notes": ["Electronic permittivity ε∞, with the ions held: 3.76 along a, 3.70 along b and 3.74 along c, with a mean of 3.73. Well below the gap and above the vibrations, the mean gives a refractive index of 1.932, and the birefringence is 0.018.", "Born charges in e, as means over directions: K1 +1.17 (principal values +1.05, +1.10 and +1.35), K2 +1.17 (principal values +1.05, +1.08 and +1.38), Sb +2.91, S1 −1.66 (principal values −2.25, −1.40 and −1.32), S2 −1.63 (principal values −2.24, −1.34 and −1.32), S3 −1.56 (principal values −2.08, −1.34 and −1.27). For a shift and a field along c they are +1.35, +1.08, +2.92, −1.44, −1.86 and −1.56.", "Static permittivity, with the ions free and the cell held: 7.46 along a, 6.47 along b and 6.79 along c, with a mean of 6.91. Of the 3.18 that the ions add to the mean, 0.62 comes from the vibration at 68 cm⁻¹ (kinetic energy 82% K and 12% Sb), 0.44 from that at 197 cm⁻¹ (70% S and 21% K) and 0.40 from that at 199 cm⁻¹ (72% S and 21% K). The lowest vibration that adds 0.1 or more is at 49 cm⁻¹ (48% K, 28% S and 24% Sb), and adds 0.11. The polar vibrations' mean frequency, weighted by what each adds and taken over inverse squares, is 101 cm⁻¹.", "Optical vibrations at Γ, without the longitudinal shift, run from 21 to 377 cm⁻¹, and number 45. The lowest one's kinetic energy is 74% K and 22% S, and the highest one's 73% S and 27% Sb. With the field that a long polar wave brings, the highest frequency in any direction is 388 cm⁻¹."]}, "run_times": {"this_calculation": ["VASP, r²SCAN+rVV10 finite-field permittivity and Born charges with their ground state (16 atoms, 3×3×3 k-mesh): 97 min on 16 vCPUs (AMD EPYC).", "VASP, r²SCAN+rVV10 forces in one displaced cell for Γ phonons, 28 runs (16 atoms, 32 k-points): 2.9 to 7.3 min each on 16 vCPUs, summing to 2.2 h.", "Together these used 60 vCPU-hours."]}}